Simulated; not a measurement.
{"formula": "Pt5Ag6", "space_group": "C2/m", "property": "Bader charges", "method": {"name": "r²SCAN, with Bader's analysis of the density", "program": "our DFT code", "known_error": "In our tests on over 100 crystals, our DFT code's and VASP's mean charges of an element differed by 0.01 e in the median, and by about 0.3 e at most, in perchlorates, where our DFT code's match a calculation with all the electrons."}, "notes": ["Sites are numbered by element in the order of the structure's list, and are given only where an element's atoms differ by 0.05 e or more.", "A Bader charge is not an oxidation state: in a salt it's usually smaller, and in an alloy it also counts how the atoms share the space.", "Our own script averages the atoms' charges, and gives any maximum of the density on a bond between two like atoms of a non-metal or metalloid to those atoms.", "Electrons between the atoms, as in an electride, count as an atom's unless the density has a maximum there.", "The values leave out spin–orbit coupling."], "structure": {"cell": {"a": 18.982, "b": 2.793, "c": 6.95, "beta": 104.02}, "sites": [["Pt", "2a", 0, 0, 0], ["Pt", "4i", 0.2705, 0, 0.173], ["Pt", "4i", 0.46, 0, 0.6521], ["Ag", "4i", 0.0929, 0, 0.718], ["Ag", "4i", 0.1817, 0, 0.4584], ["Ag", "4i", 0.3644, 0, 0.9091]], "relaxed_in": "r²SCAN", "starting_structure": "a calculated one from the Alexandria database"}, "values": {"mean_charges_e": {"Pt": -0.25, "Ag": 0.21}, "charges_of_unlike_sites_e": {"Pt1": -0.18, "Pt2": -0.29, "Pt3": -0.25}, "mean_basin_volumes_Å3": {"Pt": 17.6, "Ag": 15.1}}, "ground_state": {"method": "r²SCAN", "program": "our DFT code", "energy_above_hull_meV_per_atom": 41, "magnetic_order": "none"}, "run_times": {"this_property": ["Our DFT code, r²SCAN single point with Bader charges (11 atoms, 560 k-points): 25 s on 16 vCPUs (Intel Xeon)."]}}